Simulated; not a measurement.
{"formula": "BaMgMnS3", "space_group": "Cmcm", "property": "refractive index and optical absorption", "method": {"name": "r²SCAN by independent particles, moved to HSE06's gap, without excitons, local fields, phonons or spin–orbit coupling", "program": "dft", "known_error": "We have no test on magnets, and in our tests on 54 other crystals with direct gaps over 1.2 eV, it missed the refractive index measured below the gap by 3% on average."}, "notes": ["In a magnet one shift for all transitions is crude, and those within an ion's own shell, which colour many such crystals, are missing.", "The onsets share the error of HSE06's gap. In our tests on eight chalcogenides of divalent manganese, HSE06 missed the measured gap by 0.3 eV on average, and was about 1 eV too narrow in the one oxide.", "The remaining notes are on the crystal's structure and ground state.", "r²SCAN can choose the wrong magnetic order, or give one to a crystal that really has none."], "caution": "Some of these results are doubtful; see the notes after them.", "values": {"refractive_index_at_long_wavelengths": 2.25, "electronic_permittivity": 5.07, "refractive_index_at_589_nm": 2.35, "refractive_index_at_589_nm_by_polarisation": {"along a": 2.38, "along b": 2.32, "along c": 2.36}, "birefringence_at_long_wavelengths": 0.041, "birefringence_at_589_nm": 0.055, "abbe_number": 16, "onset_of_direct_absorption_at_1_per_μm_eV": 3.44, "onset_above_band_gap_eV": 0.57, "onset_of_direct_absorption_at_10_per_μm_eV": 3.83, "direct_absorption_at_589_nm_per_μm": 0, "efficiency_of_an_ideal_solar_cell_0.5_μm_thick_by_direct_absorption_percent": 1.5}, "structure": {"cell": {"a": 4.037, "b": 13.673, "c": 9.859}, "sites": [["Ba", "4c", 0, 0.2517, 0.25], ["Mg", "4a", 0, 0, 0], ["Mn", "4c", 0, 0.5276, 0.25], ["S", "4c", 0, 0.9345, 0.25], ["S", "8f", 0, 0.3733, 0.5555]], "relaxed_in": "r²SCAN", "starting_structure": "a calculated one from the Open Quantum Materials Database"}, "ground_state": {"method": "r²SCAN", "program": "dft", "energy_above_hull_meV_per_atom": 51, "magnetic_order": "antiferromagnetic"}, "notes_on_the_results": {"notes": ["Every transition is moved up by 0.99 eV, which makes the least direct gap 2.92 eV, as in HSE06. The band gap in HSE06 is 2.88 eV, and without phonons nothing is absorbed between the two.", "The transition across r²SCAN's least direct gap is forbidden or nearly so: its Kane energy 2|p|²/m is under 0.01 eV. The first transition at that point whose mean Kane energy is 1 eV or more lies 1.87 eV higher.", "Direct absorption that is under 1 per μm, but can still matter in a thick piece, begins at the least direct gap of 2.92 eV.", "Some polarisation reaches 1 per μm at 3.36 eV, and at 3.49 eV all of them do, a spread of 0.13 eV. By axis, it is first reached at 3.46 eV along a, 3.46 eV along b and 3.36 eV along c.", "Up to 10 eV, the mean ε₂, smoothed by 0.1 eV, has a peak of 7.2 at 8.1 eV.", "Sunlight (AM1.5G) offers 2.6 mA/cm² above the band gap of 2.88 eV, of which a film 500 nm thick on a mirror, with no reflection at its front, absorbs 0.6. With only the radiative loss of a perfect absorber with that gap, a film's efficiency would be 1.5%.", "The order of its spins splits polarisations that the given structure makes alike, so the spread of the onsets is unsure, and the birefringence may owe something to that order.", "The remaining notes are on the crystal's structure and ground state.", "Without a U, the gap in r²SCAN of a compound with moments on an open d shell can be several times too narrow."]}, "run_times": {"this_property": ["HSE06 single point with band energies (24 atoms, 20 k-points, bands at 8 k-points, spin-polarised): 72 s on 32 vCPUs (AMD EPYC).", "r²SCAN single point with independent-particle optics (24 atoms, 72 k-points, 36-point k-mesh for the optics, 247 bands, k·p interpolation between the k-points, spin-polarised): 1.8 min on 16 vCPUs (AMD EPYC).", "r²SCAN single point with independent-particle optics (24 atoms, 72 k-points, 1 k-point for the optics, 80 empty bands, spin-polarised): 36 s on 16 vCPUs (AMD EPYC).", "Together these used 77 vCPU-minutes."]}}